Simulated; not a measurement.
{"formula": "NaSmSe2", "space_group": "R-3m", "property": "point defect", "of": {"defect": "As on Se's site"}, "method": {"name": "HSE06 supercell at one k-point, with the atoms held where r²SCAN+rVV10 left them after a search in PBEsol, and corrected for its size", "program": "VASP 6.6.1, with our DFT code for the band gap and the permittivities, and pydefect 0.10.1 for the correction", "known_error": "Only two deep acceptors' levels were checked, which were 0.06 and 0.13 eV deeper than measured; it binds localised holes less deeply than our study in r²SCAN, by up to 2 eV in the widest gaps."}, "notes": ["Charges from +3 to −1 were calculated, in a supercell of 48 atoms whose images lie 11.1 Å apart. There, at one mean-value k-point, away from Γ, VASP relaxed 19 defect structures with PBEsol, and then, with r²SCAN+rVV10, the best at each charge that the defect held. A relaxation stops, often at its first step in the second functional, once it is predicted to gain under 4 meV more in the first or 8 meV in the second, and that gain is counted. One that runs out of steps may have up to 50 meV left. The size correction (after Kumagai and Oba) uses a static permittivity of 9.2 to 16.2 by axis.", "Only the nearest neighbours are listed, so longer bonds may be left out.", "The remaining notes are on the crystal's structure and ground state.", "Sm is calculated as trivalent, with its 4f electrons held in the core, so their moment and levels are left out. Its PAW file is pslibrary's, regenerated with an added f projector that was set by agreement with VASP.", "Sm's empty 4f level may really lie below the conduction band, and narrow the gap.", "The gap in r²SCAN+rVV10 is usually too narrow, unless a real 4f level lies inside it."], "caution": "Some of these results are doubtful; see the notes after them.", "values": {"host_band_gap_eV": 2.54, "stable_charges": null, "transition_levels": [{"charges": "+3/0", "above_valence_band_eV": null, "below_conduction_band_eV": null}, {"charges": "0/-1", "above_valence_band_eV": 0.94, "below_conduction_band_eV": 1.6}]}, "structure": {"cell": {"a": 4.191, "c": 20.617}, "sites": [["Na", "3a", 0, 0, 0], ["Sm", "3b", 0, 0, 0.5], ["Se", "6c", 0, 0, 0.2458]], "relaxed_in": "r²SCAN+rVV10", "starting_structure": "a calculated one from the Materials Project"}, "ground_state": {"method": "r²SCAN+rVV10", "program": "our DFT code", "energy_above_hull_meV_per_atom": 0, "magnetic_order_without_4f_moments": "none"}, "notes_on_the_results": {"notes": ["VASP then ran HSE06 on four of the defect's structures and on the perfect cell, with the atoms held. Those are the states that were stable in r²SCAN or might become so, and the hybrid hasn't tested any other charge. The valence-band top is the perfect cell's highest level, moved by r²SCAN's step from its k-point to the true top, and the gap of 2.5 eV is HSE06's by our DFT code. The 4f electrons of Sm are held in the core, so any band edge, level or trapping that they would bring is left out.", "As the Fermi level rises through the gap, the defect's charge seems to go from +3 to 0, then −1. (+3/0) isn't settled: at a charge of +2, its electron might trap itself in so polar a crystal, and no distortion that would trap it was calculated. The charge of 0 may not be stable at all, since the state at a charge of +1 may lie lower. (0/−1) lies 0.94 eV above the valence-band top and 1.60 eV below the conduction-band bottom.", "Counting from the valence-band top, the study from r²SCAN+rVV10's energies, in the same gap, has (+3/0) unsettled at 0.12 eV; (0/−1) at 1.05 eV. That study's energy at a charge of 0 isn't plain r²SCAN's, whose self-interaction tends to spread a carrier. The trapped hole's energy is taken from its orbital, as calculated in the same structure without that carrier.", "At a charge of −1, it has 3 Sm at 2.84 Å and 3 Na at 2.95 Å, where Se had 3 Sm at 2.92 Å and 3 Na at 3.02 Å. At a charge of 0, with one unpaired electron and 62% of the atoms' spin on one As, it has 3 Sm at 2.94 Å and 3 Na at 3.03 to 3.07 Å, where Se had 3 Sm at 2.92 Å and 3 Na at 3.02 Å. At a charge of +3, it has 2 Se at 2.49 Å and 3 Sm at 2.72 to 3.04 Å, where Se had 3 Sm at 2.92 Å and 3 Na at 3.02 Å (of which 3 Na are now 3.95 to 4.46 Å away), and lies 1.4 Å off the site, and one Sm atom has moved 0.8 Å away from the defect's site.", "With self-interaction taken out, the study in r²SCAN traps a hole 1.05 eV from the valence-band top, at a charge of 0. Methods can differ by half an eV or more on such a carrier, even on one structure.", "These further numbers aren't settled. By HSE06's own states, at +3, 0 and −1, (+3/0) lies 0.37 eV above the valence-band top.", "HSE06 often makes so wide a gap too narrow, by a few tenths of an eV or, in the widest, by over 2 eV, so levels may lie further from one edge or both than is given, and one just inside the true gap may be missed.", "The remaining notes are on the crystal's structure and ground state.", "An estimate puts this formula's other structure higher. It rests on a stored DFT result in VASP's r²SCAN+rVV10, shifted by a fit to the scale of our DFT code's r²SCAN+rVV10. Only the shift depends on a structure that a learned potential relaxed."]}, "run_times": {"this_property": ["Our DFT code, r²SCAN single point, 2 runs (4 atoms): 6 s (108 k-points) and 8 s (392 k-points) on 4 vCPUs (AMD EPYC).", "Our DFT code, r²SCAN single point with band energies, 3 runs (4 atoms): from 5 s (196 k-points, bands at 4 k-points) to 9 s (108 k-points, bands at 68 k-points) on 4 vCPUs (AMD EPYC), summing to 20 s.", "Our DFT code, HSE06 single point with band energies (4 atoms, 108 k-points, bands at 1 k-point): 18 s on 16 vCPUs (AMD EPYC).", "Our DFT code, r²SCAN DFPT Γ-point phonons, permittivity and Born charges with their ground state (4 atoms, 196 k-points, 256-point k-mesh for the field's response in a reduced basis, 1,944-point k-mesh for the sum of the electric susceptibility): 4.8 min on 4 vCPUs (AMD EPYC).", "pydefect, finite-size charge corrections, 30 runs: 2 to 3 s each on 4 vCPUs (AMD EPYC), summing to 75 s.", "Its runs, timed or not, include those on the perfect crystal, and the semilocal search for the defect's structures."]}}